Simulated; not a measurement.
{"formula": "TaRhIrPt", "space_group": "Pmmm", "property": "Mössbauer parameters", "of": {"nucleus": "193Ir"}, "method": {"name": "r²SCAN", "program": "dft", "known_error": "These runs use's own PAW data, which differ from the ground state's."}, "notes": ["Spin–orbit coupling is left out, which can move the gradients at and beside Ta, Ir and Pt. In our tests it moved some heavy elements' by next to nothing, and Bi's in Bi₂Se₃ by over half.", "Where the asymmetry is near 1, the signs and Vzz's axis say little.", "The line was fitted to shifts from −2.26 to +0.26 mm/s, so one outside that range may be further off."], "values": {"sites": {"Ir": {"isomer_shift_mm_per_s": 0.35, "quadrupole_splitting_mm_per_s": -0.74, "Vzz_1e21_V_per_m2": -4.3, "asymmetry": 0.87, "Vzz_axis": "along c"}}}, "structure": {"cell": {"a": 3.838, "b": 3.929, "c": 3.955}, "sites": [["Ta", "1a", 0, 0, 0], ["Rh", "1d", 0.5, 0, 0.5], ["Ir", "1f", 0.5, 0.5, 0], ["Pt", "1g", 0, 0.5, 0.5]], "relaxed_in": "r²SCAN", "starting_structure": "a calculated one from the Alexandria database"}, "ground_state": {"method": "r²SCAN", "program": "dft", "energy_above_hull_meV_per_atom": 26, "magnetic_order": "none"}, "notes_on_the_results": {"notes": ["The parameters are for atoms at rest. Velocities are for the γ ray of 73 keV. The splitting has the sign of eQVzz, for the ground level's tabulated quadrupole moment Q of +751 mb (Stone, IAEA, INDC(NDS)-0833, 2021).", "By Löwdin's projections in the DFT code, Ir's d orbitals hold 7.97 electrons, and dxy + dx²−y² − (dxz + dyz)/2 − dz² is +0.01, with z along the axis of Vzz. These counts move charge from anions to cations, so they compare only between sites with like neighbours, and to about 0.03 electron. A positive imbalance makes Vzz more positive, but uneven p orbitals, which aren't counted, often outweigh it.", "The isomer shift is against Ir metal, from the density at the nucleus by a straight line that is fitted to the measured shifts of 7 sites. So few sites make the known error itself unsure, and five of them are complex ions, which we calculated in salts of our own choice."]}, "run_times": {"this_property": ["r²SCAN single point with electric field gradients (4 atoms, 16,758 k-points): 2.5 min on 4 vCPUs (Intel Xeon).", "r²SCAN single point with electric field gradients on a coarser k-mesh as a check (4 atoms, 6,656 k-points): 1.9 min on 4 vCPUs (Intel Xeon).", "r²SCAN single point (4 atoms, 3,456 k-points): 42 s on 4 vCPUs (AMD EPYC).", "Together these used 20 vCPU-minutes."]}}